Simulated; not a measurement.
{"formula": "Nb3Al", "space_group": "Pm-3n", "property": "the elastic constants, and the bulk, shear and Young's moduli, in a hybrid", "method": {"name": "small strains in a hybrid, starting from the crystal as relaxed in r²SCANh", "program": "dft", "run_in": "r²SCANh", "as_run": ["The DFT code strained the relaxed crystal in r²SCANh. Its stresses are corrected for a coarse k-mesh by runs of r²SCAN. r²SCAN has next to no gap there, so a second coarse mesh checks that correction. With unscreened exchange a metal's shear constants may be further off."], "in_general": "The crystal is strained slightly along each independent direction, in the hybrid that relaxed it and its own magnetic order. Each cell's atoms are relaxed on a coarse k-mesh, and r²SCAN's change of stress on a fine one corrects for that, except in a magnetic or correlated insulator, or where a strain nearly closes r²SCAN's gap. The moduli are Hill's means at 0 K. The DFT code relaxes the crystal and each strained cell's atoms, and gives the stresses. Our own scripts combine them and fit the constants.", "caveats": ["Those differ slightly, which adds to the error of any difference between the runs, and can by itself fail a check."]}, "caution": "Some of these results are doubtful; see the notes after them.", "structure": {"cell": {"a": 5.17}, "sites": [["Nb", "6c", 0.25, 0, 0.5], ["Al", "2a", 0, 0, 0]], "relaxed_in": "r²SCANh", "starting_structure": "a calculated one from the Materials Project"}, "values": {"bulk_modulus_in_GPa": 173, "shear_modulus_in_GPa": 20, "Young's_modulus_in_GPa": 58}, "notes_on_the_results": {"notes": ["The DFT code strained the relaxed crystal in r²SCANh. Its stresses are corrected for a coarse k-mesh by runs of r²SCAN. r²SCAN has next to no gap there, so a second coarse mesh checks that correction. With unscreened exchange a metal's shear constants may be further off.", "Elastic constants in GPa (atoms relaxed under strains of about 2%): C₁₁ = 268, C₁₂ = 126, C₄₄ = 5.2.", "A polycrystal, by Hill's mean: bulk modulus 173 GPa, shear modulus 19.9 GPa, Young's modulus 57.6 GPa, Poisson's ratio 0.44. The crystal is so anisotropic that the mean is only a rough guide, since Reuss's and Voigt's bounds put the shear modulus between 8.3 and 31.6 GPa.", "A strain moves atoms by up to 0.07 Å, so a constant may depend on the strain's size.", "With 128 k-points on the coarse mesh in place of 125, the bulk and shear moduli are 173 and 18.6 GPa, and single strains' stiffnesses move by up to 9%.", "Held at r²SCANh's lattice and not its own, and with its atoms relaxed, r²SCAN gives a bulk modulus of 173 GPa and a shear modulus of 34.2 GPa."], "on_the_method": {"caveats": ["With 128 k-points on the coarse mesh in place of 125, the bulk and shear moduli are 173 and 18.6 GPa, and single strains' stiffnesses move by up to 9%."]}}, "run_times": {"this_calculation": ["r²SCAN relaxation in a fixed cell for the elastic constants, 3 runs (8 atoms, 13×13×13 k-mesh): from 5 s (1 step) to 99 s (6 steps) on 16 vCPUs, summing to 3.4 min.", "r²SCANh relaxation in a fixed cell for the elastic constants, 2 runs (8 atoms, 5×5×5 k-mesh, 5 steps): 1.8 to 2.5 min each on 16 vCPUs.", "r²SCAN single point for the elastic constants, 4 runs (8 atoms): from 11 s (128 k-points) to 15 s (5×5×5 k-mesh) on 4 vCPUs (AMD EPYC), summing to 52 s.", "r²SCAN single point for the elastic constants, 2 runs (8 atoms, 13×13×13 k-mesh): 8 to 16 s each on 16 vCPUs.", "r²SCANh single point for the elastic constants, 2 runs (8 atoms, 128 k-points): 37 to 51 s each on 16 vCPUs (Intel Xeon).", "Together these used 2.6 vCPU-hours."]}}